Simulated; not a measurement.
{"formula": "NaBiP4O12", "space_group": "P2_1/c", "property": "spin–orbit splittings at the band edges", "method": {"name": "r²SCAN with spin–orbit coupling", "program": "dft", "known_error": "In our tests on 11 semiconductors with no atom heavier than tellurium, r²SCAN's split-off energies were typically 5% under the measured ones (in Carrier and Wei, arXiv:cond-mat/0403409), while its gaps are usually too narrow, and its spin splittings have had only one test against measurement (Sakano et al., arXiv:1205.3005)."}, "notes": ["The bands, and so the gap, were made self-consistent with spin–orbit coupling, with no atom moved.", "The crystal has an inversion, which with time reversal keeps every level twofold, so no band's spins are split.", "Coordinates of k are in the reciprocal axes of the conventional cell.", "The remaining notes are on the crystal's structure and ground state.", "With spin–orbit coupling a gap in r²SCAN is usually too narrow, so it needn't be nearer the real one than the gap without."], "caution": "The crystal's structure or ground state is in some doubt; see the notes after the results.", "structure": {"cell": {"a": 7.198, "b": 13.114, "c": 12.194, "beta": 125.76}, "sites": [["Na", "4e", 0.0656, 0.2209, 0.0637], ["Bi", "4e", 0.4634, 0.2171, 0.976], ["P", "4e", 0.0073, 0.6014, 0.2595], ["P", "4e", 0.1156, 0.6142, 0.7363], ["P", "4e", 0.3418, 0.6299, 0.1961], ["P", "4e", 0.4253, 0.0883, 0.6978], ["O", "4e", 0.0741, 0.5127, 0.7895], ["O", "4e", 0.0905, 0.1452, 0.8989], ["O", "4e", 0.0978, 0.6267, 0.171], ["O", "4e", 0.192, 0.6066, 0.4081], ["O", "4e", 0.2001, 0.1655, 0.2898], ["O", "4e", 0.2122, 0.689, 0.8486], ["O", "4e", 0.302, 0.5797, 0.7122], ["O", "4e", 0.3186, 0.7134, 0.1055], ["O", "4e", 0.336, 0.1601, 0.5825], ["O", "4e", 0.3483, 0.524, 0.1334], ["O", "4e", 0.3577, 0.1057, 0.791], ["O", "4e", 0.4712, 0.1337, 0.1565]], "relaxed_in": "r²SCAN", "starting_structure": "a calculated one from the Materials Project"}, "values": {"r²SCAN_gap_without_the_coupling_eV": 5.35, "r²SCAN_gap_with_the_coupling_eV": 4.45, "valence_top_at": "near k = (0.38, 0, −0.79)", "conduction_bottom_at": "Γ", "valence_spin_splitting_meV": 0, "valence_spin_splitting_coefficient_α_eV_Å": 0, "conduction_spin_splitting_meV": 0, "conduction_spin_splitting_coefficient_α_eV_Å": 0}, "ground_state": {"method": "r²SCAN", "program": "dft", "energy_above_hull_meV_per_atom": 0, "magnetic_order": "none"}, "notes_on_the_results": {"notes": ["Without the coupling, neither edge is a threefold level that lies clear of the other bands, so no split-off energy is given.", "The remaining notes are on the crystal's structure and ground state.", "The ground state's band edges weren't searched for again with spin–orbit coupling, so its gap with that may be too wide.", "Without spin–orbit coupling, a wide gap in r²SCAN of an oxide of Bi is typically within about 10% of the measured edge of absorption."]}, "run_times": {"this_property": ["r²SCAN+SOC single point with band energies (72 atoms, 12 k-points, with a search for the band edges over many further k-points): 66 s on 16 vCPUs (AMD EPYC)."]}}